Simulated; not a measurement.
{"formula": "Ba3GdInS6", "space_group": "R-3c", "property": "surface energy and band edges", "of": {"face": "(0 2 -2 1)", "terminations": ["S, with BaGdS (out of BaGdS2) at 0.88 Å and S at 1.27 Å beneath it as cut", "S (out of BaGdS2), with S at 0.40 Å and Ba2In at 1.23 Å beneath it as cut"]}, "method": {"name": "r²SCAN+rVV10 on a slab", "program": "dft"}, "notes": ["The cut isn't flat, but goes round some atoms.", "The cut breaks 16.7 Ba–S (3.16 to 3.33 Å), 1.7 Gd–S (2.79 Å) and 0.8 In–S (2.63 Å) bonds per nm², for the two new faces together.", "The slab's two sides differ, so its energy and stress are their means, and any pair of numbers is in the order of the terminations.", "The slab is bare and stoichiometric. A learned potential (PET-OMat, with Tb for Gd) chose its cut.", "The remaining notes are on the crystal's structure and ground state.", "The gap in r²SCAN+rVV10 is typically 20 to 30% too narrow, by our tests.", "r²SCAN+rVV10 can choose the wrong magnetic order, or give one to a crystal that really has none."], "caution": "Some of these results are doubtful; see the notes after them.", "values": {"mean_surface_energy_J_per_m2": null, "ionisation_energy_eV": null, "electron_affinity_eV": null}, "structure": {"cell": {"a": 12.107, "c": 13.84}, "sites": [["Ba", "18e", 0.3805, 0, 0.25], ["Gd", "6a", 0, 0, 0.25], ["In", "6b", 0, 0, 0], ["S", "36f", 0.0274, 0.1841, 0.3836]], "relaxed_in": "r²SCAN+rVV10", "starting_structure": "a measured one from the Crystallography Open Database", "slab": {"atoms": 110, "thickness_A": 24.5, "surface_cell": {"a": 11.58, "b": 11.58, "gamma": 116.9}}}, "ground_state": {"method": "r²SCAN+rVV10", "program": "dft", "energy_above_hull_meV_per_atom": 0, "magnetic_order": "ferromagnetic", "kind_of_order_is_decided_in_this_method": false}, "notes_on_the_results": {"notes": ["As cut, the slab has an electric field inside, from a polar cut or from charge that passes between its sides, and it wasn't relaxed. Another termination of this face needn't have one. Such a field tilts a slab's levels, and makes its energy depend on its thickness. So its figures are unreliable, and none is given as a value.", "The remaining notes are on the crystal's structure and ground state.", "The magnetic order is undecided, since the lowest states are too close to rank with confidence."], "on_the_method": {"known_error": "None applies, since it gives no value."}}, "run_times": {"this_property": ["The learned potential PET-OMat, first guess at the structure, which DFT may not use (22 atoms): 10 s on 4 vCPUs (AMD EPYC).", "The learned potential PET-OMat, screening and relaxations of candidate slabs, 6 runs: from 10 s (at most 96 atoms) to 4.3 min (at most 96 atoms, 12 faces) on 16 vCPUs, summing to 12 min.", "r²SCAN+rVV10 relaxation in a fixed cell, 5 runs (spin-polarised, cell with vacuum): from 55 s (44 atoms, 4 k-points, 5 steps) to 3.8 min (88 atoms, 2 k-points, 12 steps) on 16 vCPUs (AMD EPYC), summing to 12 min.", "r²SCAN+rVV10 relaxation in a fixed cell, 3 runs (2 k-points, spin-polarised, cell with vacuum): from 2.7 min (132 atoms, 6 steps) to 4.4 min (198 atoms, 6 steps) on 32 vCPUs (AMD EPYC), summing to 11 min.", "r²SCAN+rVV10 single point, 22 runs (spin-polarised): from 9 s (22 atoms, 3×3×3 k-mesh) to 25 min (66 atoms, 49 k-points, cell with vacuum) on 16 vCPUs (AMD EPYC), summing to 87 min.", "r²SCAN+rVV10 single point, 2 runs (22 atoms, spin-polarised): 31 s (20 k-points) and 38 s (24 k-points) on 4 vCPUs (AMD EPYC).", "r²SCAN+rVV10 single point, 3 runs (spin-polarised, cell with vacuum): from 2.8 min (198 atoms, 2 k-points) to 30 min (110 atoms, 25 k-points) on 32 vCPUs, summing to 49 min.", "r²SCAN+rVV10 single point with band energies, 4 runs (spin-polarised): from 11 s (22 atoms, 3×3×3 k-mesh, bands at 1 k-point) to 19 min (198 atoms, 2 k-points, bands at 9 k-points, cell with vacuum) on 16 vCPUs (AMD EPYC), summing to 37 min.", "r²SCAN+rVV10 single point with band energies (198 atoms, 2 k-points, bands at 9 k-points, spin-polarised, cell with vacuum): 8.8 min on 32 vCPUs (AMD EPYC).", "HSE06 single point with band energies (22 atoms, 3×3×3 k-mesh, bands at 2 k-points, spin-polarised): 83 s on 16 vCPUs (AMD EPYC).", "HSE06 single point, 4 runs (spin-polarised, cell with vacuum): from 2.8 min (44 atoms, 4 k-points) to 8.6 min (132 atoms, 1 k-point) on 16 vCPUs (AMD EPYC), summing to 24 min.", "Together these used 83 vCPU-hours.", "These runs were for 8 cuts of its faces together."]}}